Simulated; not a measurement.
{"material": "Ni(111) on Si-ended La₂SiO₅(010) (X1 oxyorthosilicate structure)", "family": "metal films on oxides and halides", "design": {"metal": "Ni(111)", "substrate": "La2SiO5(010):Si"}, "interface": "Ni(111) on Si-ended La₂SiO₅(010) (X1 oxyorthosilicate structure)", "metal_structure": "fcc", "model": "A clean film on a clean face, at 0 K. It is strained to a common cell with at least six of its atoms to a layer, and never to a smaller one or a multiple of that, even where the two lattices match, so it usually meets the face at many different sites. The work of adhesion is the work to part them, or twice the metal's surface energy if that is less. The contact angle follows from it by the Young–Dupré equation.", "method": "r²SCAN+rVV10 with PAW at 450 eV, in the DFT code. The learned potential PET-MAD searched for the face's reconstruction and the film's placing, and DFT relaxed the lowest that it found, with the ceramic's lower half held and the film's outer layers rigid. There is no dipole correction. Each material's crystal and surface energy, and an insulator's band edges, were calculated once beforehand, and aren't among this design's timed runs.", "check_against_measurements": {"summary": "The work of adhesion was compared with published wetting, mostly read at second hand (Harding 1970, Ogino 1973, Li 1992, Gladkikh 2015, and others). Nearly all is of liquid drops, whose works were divided by 0.78, the median ratio of the liquids' measured tensions to the calculated surface energies. On 46 pairs, changes were 0.73 J/m² off, against 0.84 for predicting none, but changes of substrate alone were no better than predicting none, and Fe, Co and Ni on silica came out about 1 J/m² too low. So the least change is supported only for a change of metal. A single contact angle, fitted to all pairs, does better, at 0.60. Pairs that reacted in the laboratory were left out, though some are allowed here, such as Ti on MgO. The angle was not scored, and the height and the barrier are unchecked. Three pairs that were found later, on Y₂O₃ and BaTiO₃, were missed by 0.4 to 0.6 J/m², and leave those figures nearly as they are. Only 16 of the listed crystals were compared, so the rest are unchecked, as are films of Sb, Bi and compounds.", "properties": {"work of adhesion": {"bar": "missed, with an error in a change of 0.73 J/m² where at most 0.45 was allowed, and 73% of signs right where 80% were needed", "least_change_taken_as_resolved": "0.8 J/m²"}}, "failed": {"a work of adhesion's change between two substrates": "an error in a change of 0.68 J/m², against a bar of 0.45 and 0.60 for predicting no change"}}, "warnings": ["This face's ending names its highest atoms, or an ionic crystal's highest cation, which needn't make up its whole outer plane.", "The pair was screened for reactions by a potential with no spin, which can miss this metal's."], "work_of_adhesion_J_per_m2": 1.09, "work_to_part_J_per_m2": 1.09, "work_to_part_before_sides_relax_J_per_m2": 1.43, "work_to_part_by_PET_MAD_J_per_m2": 0.76, "given_back_as_sides_relax_J_per_m2": {"film": 0.11, "ceramic": 0.24}, "contact_angle_degrees": 124, "metal_surface_energy_J_per_m2": 2.47, "ceramic_surface_energy_mean_of_both_faces_J_per_m2": 1.41, "first_layer_above_highest_ceramic_atom_angstrom": 1.9, "first_layer_to_nearest_ceramic_atom": {"Ni–La": {"least_angstrom": 2.91, "mean_angstrom": 3.71, "film_atoms": 12, "film_atoms_near_the_least": 2, "near_means_within_angstrom": 0.35}, "Ni–O": {"least_angstrom": 1.94, "mean_angstrom": 2.81, "film_atoms": 12, "film_atoms_near_the_least": 4, "near_means_within_angstrom": 0.35}, "Ni–Si": {"least_angstrom": 2.9, "mean_angstrom": 3.72, "film_atoms": 12, "film_atoms_near_the_least": 4, "near_means_within_angstrom": 0.35}}, "in_the_top_angstrom_of_a_cell_of_the_bare_face": "4 O and 1 Si", "area_angstrom2": 61.9, "film_principal_strains": [0.0514, -0.0567], "angle_as_laid_between_film_shortest_in_plane_bond_and_face_shortest_repeat_degrees": 0.0, "k_mesh": [4, 3, 1], "electron_barrier_with_HSE06_edges_eV": 2.4, "ceramic_HSE06_gap_on_its_mesh_eV": 6.28, "barrier_range_over_the_middle_atoms_eV": 0.98, "barrier_definition": "The bulk's HSE06 conduction edge, lined up on the electrostatic potential at the slab's middle atoms, less the slab's r²SCAN+rVV10 Fermi level. The range is the span of those atoms' line-ups. That span is between single sites of a thin, relaxed slab, and isn't the mean's error. In 173 test designs the innermost atoms alone moved the mean by at most about 0.25 eV.", "bulk_HSE06_and_r2SCAN_edges_seconds_on_16_CPUs": 377, "crystals": ["La₂SiO₅ is indexed in P21/c, with a = 9.288 Å, b = 7.463 Å, c = 7.031 Å, β = 108.5°, as DFT relaxed it. It started from the Materials Project's entry mp-5152, which PET-MAD relaxed first."], "structure_relaxed_by_PET_MAD": {"cell_angstrom": [[7.031, 0.0, 0.0], [-2.953, 8.806, 0.0], [0.0, 0.0, 32.999]], "elements": ["La", "O", "O", "La", "O", "O", "La", "O", "O", "La", "Si", "O", "O", "O", "O", "Si", "La", "O", "O", "La", "O", "O", "La", "O", "O", "La", "Si", "O", "O", "O", "O", "Si", "La", "O", "O", "La", "O", "O", "La", "O", "O", "La", "Si", "O", "O", "O", "O", "Si", "La", "O", "O", "La", "O", "O", "La", "O", "O", "La", "Si", "O", "O", "O", "O", "Si", "Ni", "Ni", "Ni", "Ni", "Ni", "Ni", "Ni", "Ni", "Ni", "Ni", "Ni", "Ni", "Ni", "Ni", "Ni", "Ni", "Ni", "Ni", "Ni", "Ni", "Ni", "Ni", "Ni", "Ni", "Ni", "Ni", "Ni", "Ni", "Ni", "Ni", "Ni", "Ni", "Ni", "Ni", "Ni", "Ni", "Ni", "Ni", "Ni", "Ni", "Ni", "Ni", "Ni", "Ni", "Ni", "Ni", "Ni", "Ni"], "positions_angstrom": [[0.23, 4.058, 5.5], [2.552, 3.244, 5.532], [-1.67, 5.214, 5.526], [2.354, 1.111, 5.811], [1.194, 8.275, 6.487], [0.144, 1.628, 5.527], [5.957, 1.136, 7.429], [1.504, 5.578, 7.096], [-0.82, 3.433, 7.473], [3.935, 4.529, 7.015], [1.456, 7.134, 7.601], [3.751, 1.999, 7.805], [1.385, 1.006, 8.055], [2.86, 7.541, 8.376], [0.318, 7.122, 8.813], [2.566, 1.809, 8.922], [0.106, 4.657, 9.191], [4.874, 5.478, 9.228], [2.184, 3.332, 9.354], [-1.948, 7.829, 9.542], [6.316, 0.836, 10.131], [2.873, 0.88, 10.206], [1.556, 7.848, 10.911], [-1.085, 3.371, 11.02], [1.389, 5.478, 11.103], [3.622, 4.504, 10.999], [6.129, 1.794, 11.424], [3.756, 7.014, 11.508], [-0.803, 7.628, 11.762], [4.873, 1.211, 12.289], [0.327, 1.808, 12.521], [-2.058, 7.032, 12.609], [0.483, 4.36, 12.994], [2.734, 3.41, 12.994], [5.168, 5.489, 13.077], [2.551, 1.021, 13.061], [1.071, 7.908, 13.939], [-2.366, 7.99, 13.858], [6.076, 1.158, 14.698], [1.853, 5.502, 14.862], [-0.755, 3.514, 14.782], [3.986, 4.192, 14.887], [1.496, 7.06, 15.237], [3.85, 1.735, 15.342], [1.385, 1.223, 15.293], [2.688, 7.841, 16.053], [0.315, 6.892, 16.373], [2.535, 1.716, 16.308], [0.316, 4.46, 16.94], [4.93, 5.216, 16.868], [2.483, 3.207, 16.915], [-1.937, 7.452, 16.193], [-0.519, 2.104, 17.23], [2.493, 0.595, 17.512], [1.882, 7.808, 18.61], [-0.675, 3.764, 19.23], [2.02, 5.578, 18.332], [3.779, 4.325, 18.831], [-0.586, 2.178, 18.835], [4.395, 8.101, 18.336], [-0.307, 8.206, 19.677], [5.193, 1.352, 19.437], [0.91, 1.614, 19.42], [1.541, 0.203, 18.851], [3.84, 8.078, 21.562], [6.221, 8.097, 21.507], [4.82, 10.349, 21.468], [3.451, 12.607, 21.276], [5.119, 5.928, 21.544], [8.566, 8.048, 21.645], [7.142, 10.382, 21.638], [5.814, 12.564, 21.599], [7.488, 5.909, 21.596], [2.422, 10.286, 21.393], [8.141, 12.556, 21.601], [9.826, 5.92, 21.52], [4.024, 6.771, 23.529], [6.358, 6.782, 23.523], [5.061, 8.982, 23.474], [3.712, 11.202, 23.403], [2.41, 13.359, 23.483], [8.718, 6.749, 23.564], [7.399, 8.964, 23.542], [6.05, 11.18, 23.546], [4.721, 13.368, 23.532], [9.752, 9.007, 23.502], [8.422, 11.155, 23.523], [7.076, 13.385, 23.55], [4.217, 5.397, 25.498], [6.561, 5.397, 25.498], [5.237, 7.598, 25.498], [3.912, 9.8, 25.498], [2.588, 12.001, 25.498], [8.904, 5.397, 25.498], [7.58, 7.598, 25.498], [6.256, 9.8, 25.498], [4.932, 12.001, 25.498], [9.924, 7.598, 25.498], [8.6, 9.8, 25.498], [7.276, 12.001, 25.498], [4.014, 8.332, 27.499], [6.358, 8.332, 27.499], [5.034, 10.534, 27.499], [3.71, 12.735, 27.499], [5.338, 6.131, 27.499], [8.702, 8.332, 27.499], [7.377, 10.534, 27.499], [6.053, 12.735, 27.499], [7.682, 6.131, 27.499], [2.69, 10.534, 27.499], [8.397, 12.735, 27.499], [10.026, 6.131, 27.499]]}, "structure_relaxed_by_DFT": {"cell_angstrom": [[7.031, 0.0, 0.0], [-2.953, 8.806, 0.0], [0.0, 0.0, 32.999]], "elements": ["La", "O", "O", "La", "O", "O", "La", "O", "O", "La", "Si", "O", "O", "O", "O", "Si", "La", "O", "O", "La", "O", "O", "La", "O", "O", "La", "Si", "O", "O", "O", "O", "Si", "La", "O", "O", "La", "O", "O", "La", "O", "O", "La", "Si", "O", "O", "O", "O", "Si", "La", "O", "O", "La", "O", "O", "La", "O", "O", "La", "Si", "O", "O", "O", "O", "Si", "Ni", "Ni", "Ni", "Ni", "Ni", "Ni", "Ni", "Ni", "Ni", "Ni", "Ni", "Ni", "Ni", "Ni", "Ni", "Ni", "Ni", "Ni", "Ni", "Ni", "Ni", "Ni", "Ni", "Ni", "Ni", "Ni", "Ni", "Ni", "Ni", "Ni", "Ni", "Ni", "Ni", "Ni", "Ni", "Ni", "Ni", "Ni", "Ni", "Ni", "Ni", "Ni", "Ni", "Ni", "Ni", "Ni", "Ni", "Ni"], "positions_angstrom": [[0.23, 4.058, 5.5], [2.552, 3.244, 5.532], [-1.67, 5.214, 5.526], [2.354, 1.111, 5.811], [1.194, 8.275, 6.487], [0.144, 1.628, 5.527], [5.957, 1.136, 7.429], [1.504, 5.578, 7.096], [-0.82, 3.433, 7.473], [3.935, 4.529, 7.015], [1.456, 7.134, 7.601], [3.751, 1.999, 7.805], [1.385, 1.006, 8.055], [2.86, 7.541, 8.376], [0.318, 7.122, 8.813], [2.566, 1.809, 8.922], [0.106, 4.657, 9.191], [4.874, 5.478, 9.228], [2.184, 3.332, 9.354], [-1.948, 7.829, 9.542], [6.316, 0.836, 10.131], [2.873, 0.88, 10.206], [1.556, 7.848, 10.911], [-1.085, 3.371, 11.02], [1.389, 5.478, 11.103], [3.622, 4.504, 10.999], [6.129, 1.794, 11.424], [3.756, 7.014, 11.508], [-0.803, 7.628, 11.762], [4.873, 1.211, 12.289], [0.327, 1.808, 12.521], [-2.058, 7.032, 12.609], [0.48, 4.353, 12.984], [2.74, 3.41, 12.969], [5.167, 5.492, 13.09], [2.549, 1.018, 13.057], [1.097, 7.894, 13.871], [-2.346, 8.007, 13.852], [6.078, 1.158, 14.68], [1.86, 5.481, 14.821], [-0.754, 3.526, 14.779], [3.986, 4.184, 14.883], [1.505, 7.044, 15.174], [3.847, 1.726, 15.326], [1.382, 1.229, 15.273], [2.693, 7.83, 16.0], [0.319, 6.888, 16.307], [2.532, 1.71, 16.294], [0.304, 4.457, 16.936], [4.945, 5.226, 16.84], [2.477, 3.198, 16.91], [-1.921, 7.456, 16.165], [-0.539, 2.066, 17.178], [2.496, 0.568, 17.483], [1.85, 7.856, 18.487], [-0.676, 3.731, 19.184], [2.01, 5.608, 18.281], [3.776, 4.37, 18.807], [-0.601, 2.148, 18.783], [4.389, 8.079, 18.308], [-0.3, 8.212, 19.65], [5.197, 1.319, 19.404], [0.893, 1.594, 19.377], [1.532, 0.186, 18.828], [3.857, 8.1, 21.588], [6.232, 8.12, 21.52], [4.853, 10.352, 21.48], [3.492, 12.603, 21.279], [5.146, 5.936, 21.582], [8.575, 8.062, 21.664], [7.175, 10.391, 21.656], [5.857, 12.559, 21.614], [7.515, 5.915, 21.6], [2.454, 10.297, 21.424], [8.182, 12.561, 21.63], [9.849, 5.934, 21.557], [4.014, 6.756, 23.573], [6.351, 6.754, 23.544], [5.034, 8.957, 23.504], [3.693, 11.179, 23.449], [2.392, 13.348, 23.523], [8.702, 6.735, 23.595], [7.379, 8.952, 23.565], [6.035, 11.16, 23.568], [4.707, 13.349, 23.533], [9.724, 8.981, 23.541], [8.4, 11.145, 23.563], [7.06, 13.371, 23.58], [4.174, 5.361, 25.544], [6.518, 5.361, 25.544], [5.194, 7.562, 25.544], [3.869, 9.764, 25.544], [2.545, 11.966, 25.544], [8.861, 5.361, 25.544], [7.537, 7.562, 25.544], [6.213, 9.764, 25.544], [4.889, 11.966, 25.544], [9.881, 7.562, 25.544], [8.557, 9.764, 25.544], [7.233, 11.966, 25.544], [3.971, 8.296, 27.545], [6.315, 8.296, 27.545], [4.991, 10.498, 27.545], [3.666, 12.699, 27.545], [5.295, 6.095, 27.545], [8.658, 8.296, 27.545], [7.334, 10.498, 27.545], [6.01, 12.699, 27.545], [7.639, 6.095, 27.545], [2.647, 10.498, 27.545], [8.354, 12.699, 27.545], [9.982, 6.095, 27.545]]}, "run_times": ["search of a film's placings with PET-MAD (112 atoms): 134 s on 16 vCPUs (AMD EPYC).", "r²SCAN+rVV10 relaxation of a slab (112 atoms): 948 s on 60 vCPUs (AMD EPYC).", "r²SCAN+rVV10 relaxation of a slab, 4 runs (48 to 64 atoms): 130 to 551 s each on 16 vCPUs (AMD EPYC, Intel Xeon).", "r²SCAN+rVV10 levels of a slab (112 atoms): 163 s on 60 vCPUs (AMD EPYC)."]}